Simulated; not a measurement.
{"formula": "Au2O3", "space_group": "Fdd2", "property": "point defect", "of": {"defect": "O vacancy", "site": ["O", "8a", 0, 0, 0.0648]}, "method": {"name": "DD-RSH-CAM supercell at one k-point, with the atoms held where r²SCAN left them after a search in PBEsol, and corrected for its size", "program": "VASP 6.6.1, with our DFT code for the band gap and the permittivities, and pydefect 0.10.1 for the correction", "known_error": "Seven anion vacancies' levels were 0.2 eV from measured ones on average."}, "notes": ["The remaining notes are on the crystal's structure and ground state.", "In our tests on compounds of Rh, Ir, Pd, Pt or Au with oxygen or a halogen, the gap in r²SCAN was typically 30 to 50% narrower than HSE06's, which may itself be too wide."], "structure": {"cell": {"a": 10.539, "b": 12.871, "c": 3.907}, "sites": [["Au", "16b", 0.1168, 0.2045, 0], ["O", "8a", 0, 0, 0.0648], ["O", "16b", 0.0188, 0.3321, 0.1348]], "relaxed_in": "r²SCAN", "starting_structure": "a measured one from the Crystallography Open Database"}, "values": {"host_band_gap_eV": 3.08, "stable_charges": [0, -1], "transition_levels": [{"charges": "0/-1", "above_valence_band_eV": 2.08, "below_conduction_band_eV": 1.0}]}, "ground_state": {"method": "r²SCAN", "program": "our DFT code", "energy_above_hull_meV_per_atom": 0, "magnetic_order": "none"}, "notes_on_the_results": {"notes": ["Charges from +2 to −2 were calculated, in a supercell of 80 atoms whose images lie 10.5 Å apart. There, at one mean-value k-point, away from Γ, VASP relaxed ten defect structures with PBEsol, and then, with r²SCAN, the best at each charge that the defect held. A relaxation stops, often at its first step in the second functional, once it is predicted to gain under 4 meV more in the first or 8 meV in the second, and that gain is counted. One that runs out of steps may have up to 50 meV left. The size correction (after Kumagai and Oba) uses a static permittivity of 6.1 to 11.2 by axis. Of two sites it is on the one that is lowest at a charge of +2, by 1.08 eV in PBEsol. Its other charges were started only there, and on another site its levels may differ.", "VASP then ran DD-RSH-CAM on two of the defect's structures and on the perfect cell, with the atoms held. Those are the states that were stable in r²SCAN or might become so, and the hybrid hasn't tested any other charge. The valence-band top is the perfect cell's highest level, moved by r²SCAN's step from its k-point to the true top, and the gap of 3.1 eV is DD-RSH-CAM's by our DFT code. These values leave out spin–orbit coupling, which narrows the ground state's gap by 0.02 eV. DD-RSH-CAM's share of exact exchange falls from 100% at short range to 13% at long range, which is the inverse of the crystal's electronic permittivity, and is half way between at 0.3 Å. Where a band edge is made of d levels whose shell isn't full, DD-RSH-CAM's gap can be far too wide: by 1 to 3 eV in the monoxides from MnO to NiO (Liu et al., 2020, J. Phys.: Condens. Matter 32, 015502). In our tests it is 0.7 eV too wide in TiO₂, whose shell is empty, and in LiCoO₂, whose cobalt has no moment, it is 6.5 eV where HSE06 gives 4.2.", "As the Fermi level rises through the gap, the defect's charge goes from 0 to −1. (0/−1) lies 2.08 eV above the valence-band top and 1.00 eV below the conduction-band bottom. No positive state was found to be stable in the gap.", "Counting from the valence-band top, the study from r²SCAN's energies, in HSE06's gap of 2.5 eV, has (0/−1) at 1.95 eV. That puts (0/−1) 0.56 eV below HSE06's conduction-band bottom.", "At a charge of 0, its 2 nearest Au (at first 1.96 Å away) move about 0.2 Å inwards. At a charge of −1, with one unpaired electron and 61% of the atoms' spin on two Au, its 2 nearest Au (at first 1.96 Å away) move about 0.2 Å inwards."]}, "run_times": {"this_property": ["Our DFT code, r²SCAN DFPT permittivity and Born charges with their ground state (10 atoms, 160 k-points, further k-points of its own for the field's response): 16 s on 16 vCPUs (AMD EPYC).", "Our DFT code, RPA@r²SCAN dielectric matrix at one q-point with its ground state (10 atoms, 3 k-points, 1,189 empty bands, 150 eV screening cutoff): 13 s on 16 vCPUs (Intel Xeon).", "Our DFT code, DD-RSH-CAM single point (10 atoms, 162 k-points): 59 s on 16 vCPUs (Intel Xeon).", "Our DFT code, DD-RSH-CAM's screened stand-in single point with band energies (10 atoms, 162 k-points, bands at 3 k-points): 99 s on 16 vCPUs (AMD EPYC).", "Our DFT code, r²SCAN single point (10 atoms, 81 k-points): 7 s on 4 vCPUs (AMD EPYC).", "Our DFT code, HSE06 single point with band energies (10 atoms, 162 k-points, bands at 3 k-points): 98 s on 16 vCPUs (AMD EPYC).", "Our DFT code, r²SCAN single point with band energies (10 atoms, 192 k-points, bands at 4 k-points): 13 s on 4 vCPUs (AMD EPYC).", "Our DFT code, r²SCAN DFPT Γ-point phonons, permittivity and Born charges with their ground state (10 atoms, 160 k-points, further k-points of its own for the field's response): 37 s on 16 vCPUs (AMD EPYC).", "pydefect, finite-size charge corrections, 11 runs: 2 to 3 s each on 4 vCPUs, summing to 23 s.", "Its runs, timed or not, include those on the perfect crystal, and the semilocal search for the defect's structures."]}}